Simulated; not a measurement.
{"formula": "MgMnSnO4", "space_group": "Imma", "property": "magnetic ground state among collinear orders", "method": {"name": "r²SCAN+U (U = 1.7 eV on Mn)", "program": "dft", "known_error": "On oxides and halides with a U in our tests, it told rightly whether a magnet has a net moment or is an antiferromagnet in 158 of 184, missed measured ordered moments by 0.3 μB on average, and gave an order to 10 of 11 that really have none. Its competing phases and elements may have used one too. Put on one zero, their energies agreed within 0.13 meV per atom in nine of ten, but about one magnetic run in fifty ended in another state."}, "notes": ["The moments are spins alone, and a site's is that within a sphere whose radius is about 0.4 of its atom's shortest bond.", "The values with spin–orbit coupling rest on a further run, with no atom moved and the spins started along c. All the others leave it out.", "In our tests on oxides of divalent Mn or Ni, the gap in r²SCAN with a U was mostly too narrow, by up to 1.8 eV."], "caution": "Some of these results are doubtful; see the notes after them.", "values": {"magnetic_order": "antiferromagnetic", "kind_of_order_is_decided_in_this_method": true, "net_moment_μB_per_formula_unit": 0.0, "site_moments_μB": {"Mn": [4.23, -4.23]}, "with_spin_orbit": {"sizes_of_spin_moments_μB": {"Mn": 4.23}}, "without_it_on_the_same_k_points": {"sizes_of_spin_moments_μB": {"Mn": 4.23}}, "list_of_orders": [{"order": "the ground state's order (spins opposed in all of the Mn–Mn pairs at 3.06 Å, none at 5.43 Å and none at 6.28 Å)", "energy_meV_per_magnetic_atom": -15.2}, {"order": "spins opposed in all of the Mn–Mn pairs at 3.06 Å, half at 5.43 Å and all at 6.28 Å", "energy_meV_per_magnetic_atom": -14.1}, {"order": "spins opposed in all of the Mn–Mn pairs at 3.06 Å, all at 5.43 Å and none at 6.28 Å", "energy_meV_per_magnetic_atom": -12.1}, {"order": "spins opposed in half of the Mn–Mn pairs at 3.06 Å, half at 5.43 Å and all at 6.28 Å", "energy_meV_per_magnetic_atom": -9.0}, {"order": "parallel spins", "energy_meV_per_magnetic_atom": 0}]}, "structure": {"cell": {"a": 6.102, "b": 6.289, "c": 8.867}, "sites": [["Mg", "4e", 0, 0.25, 0.6399], ["Mn", "4c", 0.25, 0.25, 0.25], ["Sn", "4a", 0, 0, 0], ["O", "8h", 0, 0.0076, 0.2293], ["O", "8i", 0.2318, 0.25, 0.9987]], "relaxed_in": "r²SCAN+U (U = 1.7 eV on Mn)", "starting_structure": "a calculated one from the Alexandria database"}, "ground_state": {"method": "r²SCAN+U", "program": "dft", "energy_above_hull_meV_per_atom": 56}, "notes_on_the_results": {"notes": ["By their coarse meshes of k-points, the list's energies can be several meV off.", "The crystal lies 56 meV per atom above another structure of this formula, one built by analogy with a form of MgZnSnO₄, in space group Imma too but with its atoms arranged differently.", "Spins are opposed in all of the Mn–Mn pairs at 3.05 Å. The spins form alternating (100) layers, 3.1 Å apart.", "This is the lowest state found from eight collinear starts. The list's distances and energies, per Mn, are from rougher runs with fewer k-points, on the structure relaxed from parallel spins. With the two compared states relaxed and with the full k-points, this state lies 16.0 meV per Mn below parallel spins. The list leaves out further states, from −8.5 up."]}}